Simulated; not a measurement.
{"formula": "InSb", "space_group": "F-43m", "property": "a dopant's or impurity's charge states, levels and formation energy", "of": {"defect": "Er on In's site"}, "series": ["Guests on In's site in InSb (F-43m)", "Er on In's site in different crystals"], "results": {"r²SCAN+rVV10": {"method": {"name": "r²SCAN+rVV10 supercell at one k-point, searched from several starting structures in PBEsol, corrected for its size, and set against HSE06's band edges, with the energies of the states that are stable or nearly so from a larger supercell of 128 atoms at four k-points, with the 4f electrons of Er held in the core, as many as Er³⁺ has", "program": "VASP 6.6.1 for the supercells and the alignment of the band edges, and our DFT code for the host's permittivities, gap in HSE06 and competing phases, with our own scripts for the search, the relaxations and the size correction", "known_error": "As it's run here, against 16 measured levels of s and p elements on a site (12 in Si or Ge), this method was 0.09 eV off on average, or 7% of the gap (34% at worst), where guessing mid-gap is 31% off. That passed our mark. It gave no value for 2 more. For impurities of all sorts it missed our pass mark in Ge, since it lacked over a fifth of the levels and it often mistook the change from one guest to another: 29 levels were 24% of the gap off on average, and mostly too high. The tests of the method as it's run here weren't blind: the calculation, and our rules for which values count, were refined after results on those cases had been seen, though nothing was fitted to them. Any level at which the 4f shell of Er gains or loses an electron is missing, and so is any charge that needs one. Formation energies were checked only for 8 interstitial 3d metals in Si, and were 0.43 eV (16%) from measured ones on average, and mostly too low.", "formation_energies": "They are VASP's, all shifted by under 0.01 eV, which is our DFT code's difference from it on single points at a charge of 0, each with its own elements. That is because VASP's PAW files here are lighter."}, "values": {"host_band_gap_in_HSE06_eV": 0.36, "stable_charges": [0], "transition_levels": [], "formation_energy_with_fermi_level_at_valence_band_top_eV": {"0": 1.65}, "formation_energy_with_fermi_level_in_mid_gap_eV": 1.65, "growth_for_these_energies": {"favours_the_defect": "most", "chemical_potentials_from_elements_at_0_K_eV": {"Er": -2.24, "In": 0.0}, "in_equilibrium_with": ["solid ErSb from the Materials Project"]}}, "bader_charges": {"method": "Bader's partition of r²SCAN+rVV10's density in our DFT code, on VASP's structures and spins, in units of e. They are usually much smaller than formal charges.", "by_the_cell's_charge": {"0": {"guest": 1.62, "atom_that_it_replaces": 0.53, "nearest_neighbours": [{"element": "Sb", "count": 4, "mean_charge": -0.83, "in_the_perfect_crystal": -0.53}]}}}, "second_code": {"method": "Our DFT code repeated the stable states in r²SCAN+rVV10 as single points on VASP's structures and spins, with its own PAW files and its own energies of the elements. It then searched each for a lower electronic state, with the spin free and the atoms held. The structures, the band edges, any change in a larger supercell and any hydrogen-like estimate are taken from the first calculation, so those aren't checked.", "formation_energy_from_the_elements_in_mid_gap": {"VASP_eV": -0.59, "dft_eV": -0.59, "difference_as_percent": 0.0}, "search_by_charge": {"0": "It found no state more than 0.05 eV lower."}}}, "HSE06": {"method": {"name": "HSE06 supercell at one k-point, with the atoms relaxed from where r²SCAN+rVV10 left them after a search in PBEsol, and corrected for its size, with r²SCAN+rVV10's changes of energy in a larger supercell of 128 atoms at four k-points, with the 4f electrons of Er held in the core, as many as Er³⁺ has", "program": "Our DFT code, after the semilocal runs in VASP 6.6.1, with our own scripts for the search, the relaxations and the size correction", "known_error": "As it's run here, against 18 measured levels of s and p elements on a site (13 in Si or Ge), this method was 0.08 eV off on average, or 9% of the gap (36% at worst), and mostly too high, where guessing mid-gap is 32% off. That passed our mark. For impurities of all sorts it missed our pass mark in Ge, since it lacked over a fifth of the levels and it often mistook the change from one guest to another: 30 levels were 24% of the gap off on average, and mostly too high. The tests of the method as it's run here weren't blind: the calculation, and our rules for which values count, were refined after results on those cases had been seen, though nothing was fitted to them. Any level at which the 4f shell of Er gains or loses an electron is missing, and so is any charge that needs one."}, "values": {"host_band_gap_eV": 0.36, "stable_charges": [0], "transition_levels": []}}, "DD-RSH-CAM": {"method": {"name": "DD-RSH-CAM supercell at one k-point, with the atoms relaxed from where r²SCAN+rVV10 left them after a search in PBEsol, and corrected for its size, with r²SCAN+rVV10's changes of energy in a larger supercell of 128 atoms at four k-points, with the 4f electrons of Er held in the core, as many as Er³⁺ has", "program": "Our DFT code, after the semilocal runs in VASP 6.6.1, with our own scripts for the search, the relaxations and the size correction", "known_error": "As it's run here, against 16 measured levels of s and p elements on a site (13 in Si or Ge), this method was 0.10 eV off on average, or 10% of the gap (42% at worst), and mostly too high, where guessing mid-gap is 31% off. That passed our mark. It gave no value for 2 more. For impurities of all sorts it missed our pass mark in Ge, since it lacked over a fifth of the levels and it often mistook the change from one guest to another: 30 levels were 23% of the gap off on average, and mostly too high. The tests of the method as it's run here weren't blind: the calculation, and our rules for which values count, were refined after results on those cases had been seen, though nothing was fitted to them. Any level at which the 4f shell of Er gains or loses an electron is missing, and so is any charge that needs one."}, "values": {"host_band_gap_eV": 0.44, "stable_charges": [0], "transition_levels": []}}}, "agreement": "The functionals r²SCAN+rVV10, HSE06 and DD-RSH-CAM agree that this defect stays neutral, with no donor or acceptor level. These results aren't independent: the hybrids start from r²SCAN+rVV10's structures and spins, or from each other's, and try no other charge, and r²SCAN+rVV10 takes HSE06's band edges.", "formation_energy_from_the_elements_in_mid_gap": {"about": "The guest comes from its element at 0 K, and any atom that it replaces returns to its own, so no compound limits their chemical potentials. The Fermi level is in the middle of HSE06's gap, and each method has its own lowest charge there. The elements have r²SCAN's structures and magnetic orders in each method, but for weak moments and moves worth under 0.05 eV, and any change that r²SCAN found in a larger supercell is added in each. Unless it's noted otherwise, the r²SCAN and rev-vdW-DF2 values are VASP's, shifted by our DFT code's difference from it on single points in r²SCAN. The HSE06 value comes from the same code and supercells as its levels, with no dispersion forces. The rev-vdW-DF2 value comes from single points in VASP on r²SCAN's structures and spins, at each charge within 0.5 eV of the lowest in r²SCAN. HSE06's and rev-vdW-DF2's formation energies haven't been checked against measurements. The 4f electrons of Er are held in the core, in the metal too, which may move all these values alike by some tenths of an eV.", "r²SCAN+rVV10": {"program": "VASP, shifted towards our DFT code", "charge": 0, "energy_eV": -0.59}, "HSE06": {"program": "our DFT code", "charge": 0, "energy_eV": -0.58, "by_charge_with_fermi_level_at_valence_band_top_eV": {"0": -0.58}}, "rev-vdW-DF2": {"program": "VASP, shifted towards our DFT code", "charge": 0, "energy_eV": -0.4}, "agreement": {"on_the_sign": "they agree", "spread_eV": 0.19, "spread_as_percent_of_the_mean_size": 36}}, "explaining_quantities": {"about": "These are for the first supercell, and the charges that came out stable, except those whose energy is only an estimate. Each functional relaxes from the last one's structure, and stops once it's predicted to gain under 8 meV more (16 in r²SCAN, after its first step), so distances may be a few hundredths of an Å off its own minimum, or still the last one's. One k-point can split bonds that should be equal, by as much as 6% for a soft centre in a narrow gap, and so a splitting of that size doesn't show a real distortion. A guest's move off its site may be false too. Orbitals are Kohn–Sham ones at the supercell's one k-point, which misses the band edges, and count from that functional's own valence-band top with no correction for the cell's charge, so they aren't transition levels. The nearest atoms needn't all be bonded.", "host_band_edges_on_r²SCAN+rVV10's_structure_with_the_mean_potentials_aligned": {"r²SCAN+rVV10": {"valence_band_top_eV": 0.0, "conduction_band_bottom_eV": 0.11}, "HSE06": {"valence_band_top_eV": -0.2, "conduction_band_bottom_eV": 0.16}}, "host_static_permittivity_in_HSE06_principal_values": [16.0, 16.0, 16.0], "r²SCAN+rVV10": {"moments_and_shares": "within VASP's atomic spheres", "nearest_atoms_of_the_replaced_atom_Å": {"Sb": [2.82, 2.82, 2.82, 2.82]}, "by_charge": {"0": {"no_atom_moved_in_this_functional": true, "nearest_atoms_Å": {"Sb": [2.9, 2.9, 2.91, 2.92]}, "guest_off_its_site_Å": 0.16, "largest_move_of_a_host_atom_Å": 0.17, "the_cell's_moment_μB": 0, "highest_filled_orbital": {"eV": -0.17, "percent_on_the_guest": 5}, "lowest_empty_orbital": {"eV": 1.22, "percent_on_the_guest": 4}}}}, "HSE06": {"moments_and_shares": "Hirshfeld's and Voronoi's, in our DFT code", "nearest_atoms_of_the_replaced_atom_Å": {"Sb": [2.82, 2.82, 2.82, 2.82]}, "by_charge": {"0": {"nearest_atoms_Å": {"Sb": [2.94, 2.94, 2.96, 2.97]}, "guest_off_its_site_Å": 0.16, "largest_move_of_a_host_atom_Å": 0.21, "the_cell's_moment_μB": 0, "highest_filled_orbital": {"eV": -0.22, "percent_on_the_guest": 2}, "lowest_empty_orbital": {"eV": 1.57, "percent_on_the_guest": 3}}}}, "DD-RSH-CAM": {"moments_and_shares": "Hirshfeld's and Voronoi's, in our DFT code", "nearest_atoms_of_the_replaced_atom_Å": {"Sb": [2.82, 2.82, 2.82, 2.82]}, "by_charge": {"0": {"nearest_atoms_Å": {"Sb": [2.94, 2.94, 2.96, 2.97]}, "guest_off_its_site_Å": 0.17, "largest_move_of_a_host_atom_Å": 0.21, "the_cell's_moment_μB": 0, "highest_filled_orbital": {"eV": -0.2, "percent_on_the_guest": 3}, "lowest_empty_orbital": {"eV": 1.58, "percent_on_the_guest": 3}}}}}, "structure": {"host": {"relaxed_in": "r²SCAN+rVV10", "relaxed_by": "our DFT code", "cell": {"a": 6.521}, "sites": [["In", "4a", 0, 0, 0], ["Sb", "4c", 0.25, 0.25, 0.25]], "starting_structure": "a measured one from the Crystallography Open Database"}, "defect_in_r²SCAN+rVV10": {"supercell_vectors_Å": [[9.781, 0.0, -9.781], [0.0, 9.781, -9.781], [9.781, 9.781, 0.0]], "the_16_nearest_atoms_from_the_guest_by_charge_Å": {"0": [["Sb", -1.71, -1.55, 1.76], ["Sb", 1.76, -1.56, -1.7], ["Sb", -1.61, 1.83, -1.6], ["Sb", 1.63, 1.79, 1.62], ["In", -3.27, -3.13, 0.03], ["In", 0.03, -3.13, -3.27], ["In", 0.03, -3.13, 3.32], ["In", 3.32, -3.13, 0.04], ["In", -3.24, 0.2, -3.24], ["In", 3.28, 0.2, 3.28], ["In", 3.32, 0.19, -3.26], ["In", -3.27, 0.19, 3.31], ["In", 0.02, 3.42, -3.24], ["In", -3.24, 3.42, 0.03], ["In", 0.03, 3.42, 3.28], ["In", 3.28, 3.42, 0.03]]}}}, "notes": {"on all the methods": ["Charges from +2 to −2 were calculated, in a supercell of 54 atoms whose images lie 13.8 Å apart. There, at one mean-value k-point, away from Γ, VASP relaxed 18 defect structures with PBEsol, and then, with r²SCAN+rVV10, the best at each charge that the defect held. A relaxation stops, often at its first step in the second functional, once it is predicted to gain under 4 meV more in the first or 8 meV in the second (16 after its first step), and that gain is counted. One that runs out of steps may have up to 50 meV left. The size correction (after Kumagai and Oba) uses a static permittivity of 16.0, from our DFT code's perturbation theory with HSE06. That permittivity may not be converged. Of the structures in PBEsol, 4 began from random distortions, at a charge of 0. Where PBEsol left other forms near the best there, the lowest few were relaxed in r²SCAN+rVV10 too. That stage found no clearly lower state that is counted.", "The 4f electrons of Er are held in the core, so any band edge, level or trapping that they would bring is left out.", "An electron that might trap itself beside it wasn't sought.", "Only the nearest neighbours are listed, so longer bonds may be left out.", "Every value leaves out spin–orbit coupling.", "The host was relaxed with its symmetry kept. On a coarser k-mesh that both codes took, VASP's gap with the supercell's PAW files differs from our DFT code's in HSE06 by +0.021 eV (+5.8%), and in DD-RSH-CAM by +0.098 eV (+22.5%). The conduction-band bottom is set by our DFT code's gap, so depths below it from VASP's cells would change by as much against VASP's own.", "DD-RSH-CAM's share of exact exchange comes from the electronic permittivity in HSE06, since r²SCAN nearly closes the gap, and wasn't made self-consistent. Fitted to the screening in the random-phase approximation on r²SCAN's bands, its inverse range is 1.12 Å⁻¹.", "Spin–orbit coupling closes the host's gap in r²SCAN, or nearly does, and may invert its bands, so that gap's change may understate how far the edges move.", "The search can still miss a lower structure. In 91 settled defects of a random sample, twelve further random starting structures at each charge that they held lowered the least energy at some Fermi level by over 0.1 eV in 11, in r²SCAN's first supercell. The median of those falls was 0.4 eV (17% of the gap), and the largest 1.9 eV. Counting unstable charges too, 27 of 424 states fell by over 0.1 eV. This record's values include no such further random structures.", "To scale any error here, 0.1 eV is 28% of this crystal's gap in HSE06. The tests and other runs of ours that the methods' notes cite mostly used earlier builds of the programs."], "on r²SCAN+rVV10": ["Aligned by the mean electrostatic potential, HSE06's valence-band top lies 0.20 eV below r²SCAN+rVV10's, and its conduction-band bottom 0.05 eV above r²SCAN+rVV10's, whose gap is 0.11 eV with the supercell's settings. Spin–orbit coupling is left out, and may narrow that gap by up to a few tenths of an eV. Unless it is said below, a deep level stays put while those edges move, so its depth changes by that edge's shift.", "With r²SCAN+rVV10, VASP also relaxed the states that are stable or nearly so in a larger supercell, of 128 atoms whose images lie 18.4 Å apart, and corrected them likewise. That changed their energies by +0.01 eV at 0. In that cell they and the perfect crystal were last relaxed with four k-points in place of one, which by itself changed their energies by up to 0.01 eV. The results include those changes, while the structures are the first cell's. Any other charge takes the change of the nearest one that was repeated. Counting from the valence-band top, the first cell alone gave no level in the gap.", "The defect is neutral at every Fermi level, with no level in the gap.", "At a charge of 0, it has 4 Sb at 2.91 Å, where In had 4 Sb at 2.82 Å.", "The chemical potentials rest on energies at 0 K in r²SCAN+rVV10, by our DFT code, of the elements, the host and any competing phases, each relaxed within its symmetry and searched for lower magnetic states in small cells. Those phases were picked from lists of known and predicted crystals by earlier calculations and learned potentials' estimates, so one may have been missed. Unmeasured cells that seem to be only the host with a little of the guest weren't counted.", "The formation energy depends only on the difference between the two chemical potentials, and other pairs may give the same.", "In our DFT code's runs too the 4f electrons of Er were held in the core, which can put a potential that is counted from the metal some tenths of an eV off."], "on HSE06": ["Our DFT code then relaxed the perfect cell and one of the defect's structures in HSE06, on the same lattice but without dispersion forces. The perfect cell's atoms hardly moved. The valence-band top is the perfect cell's highest level, moved by HSE06's step from its k-point to the true top, and the gap of 0.4 eV is HSE06's by our DFT code. Spin–orbit coupling is left out, and may narrow that gap by up to a few tenths of an eV.", "At each structure's end our DFT code searched for a lower electronic state, with the net spin free. The atoms were held in that search, so it can miss a state that is lower only once they have moved. For the states that count it found none more than 0.03 eV lower.", "With r²SCAN+rVV10, VASP also relaxed the states that are stable or nearly so in a larger supercell, of 128 atoms whose images lie 18.4 Å apart, and corrected them likewise. That changed their energies by +0.01 eV at 0. In that cell they and the perfect crystal were last relaxed with four k-points in place of one, which by itself changed their energies by up to 0.01 eV. HSE06 wasn't run in that cell, and its energies at those charges are given the same changes. Any other charge takes the change of the nearest one that was repeated.", "The defect is neutral at every Fermi level, with no level found in the gap. No positive state was found to be stable in the gap. No negative state was found to be stable in the gap.", "Counting from the valence-band top, the study from r²SCAN+rVV10's energies, in the same gap, has no level in the gap.", "At a charge of 0, it has 4 Sb at 2.95 Å, where In had 4 Sb at 2.82 Å.", "The defect's own relaxation in HSE06 gained 0.01 eV at 0."], "on DD-RSH-CAM": ["Our DFT code then relaxed the perfect cell and one of the defect's structures in DD-RSH-CAM, on the same lattice but without dispersion forces. The perfect cell's atoms hardly moved. The valence-band top is the perfect cell's highest level, moved by DD-RSH-CAM's step from its k-point to the true top, and the gap of 0.4 eV is DD-RSH-CAM's by our DFT code. Spin–orbit coupling is left out, and may narrow that gap by up to a few tenths of an eV. DD-RSH-CAM's share of exact exchange falls from 100% at short range to 7% at long range, which is the inverse of the crystal's electronic permittivity, and is half way between at 0.4 Å.", "At each structure's end our DFT code searched for a lower electronic state, with the net spin free. The atoms were held in that search, so it can miss a state that is lower only once they have moved. For the states that count it found none more than 0.03 eV lower.", "With r²SCAN+rVV10, VASP also relaxed the states that are stable or nearly so in a larger supercell, of 128 atoms whose images lie 18.4 Å apart, and corrected them likewise. That changed their energies by +0.01 eV at 0. In that cell they and the perfect crystal were last relaxed with four k-points in place of one, which by itself changed their energies by up to 0.01 eV. DD-RSH-CAM wasn't run in that cell, and its energies at those charges are given the same changes. Any other charge takes the change of the nearest one that was repeated.", "The defect is neutral at every Fermi level, with no level found in the gap. No positive state was found to be stable in the gap. No negative state was found to be stable in the gap.", "Counting from the valence-band top, the study from r²SCAN+rVV10's energies, in HSE06's gap of 0.4 eV, has no level in the gap.", "At a charge of 0, it has 4 Sb at 2.95 Å, where In had 4 Sb at 2.82 Å.", "The defect's own relaxation in DD-RSH-CAM gained 0.01 eV at 0."]}, "run_times": ["HSE06 single point, with a search for lower states, in our DFT code (54 atoms): 574 s on 8 vCPUs (Intel Xeon).", "HSE06 relaxation, with a search for lower states, in our DFT code, 2 runs (54 atoms): 591 to 691 s each on 8 vCPUs (AMD EPYC, Intel Xeon).", "HSE06 band edges of the host in our DFT code (2 atoms): 10 s on 16 vCPUs (Intel Xeon).", "DD-RSH-CAM single point, with a search for lower states, in our DFT code (54 atoms): 736 s on 8 vCPUs (Intel Xeon).", "DD-RSH-CAM relaxation, with a search for lower states, in our DFT code, 2 runs (54 atoms): 210 to 1,407 s each on 8 vCPUs (AMD EPYC, Intel Xeon).", "DD-RSH-CAM band edges of the host in our DFT code (2 atoms): 12 s on 16 vCPUs (Intel Xeon).", "HSE06 single point of a reference in our DFT code, 2 runs (1 to 2 atoms): 21 to 26 s each on 8 vCPUs (AMD EPYC).", "r²SCAN+rVV10 single point, with a search for lower states, in our DFT code, 2 runs (54 atoms): 81 to 98 s each on 8 vCPUs (AMD EPYC).", "r²SCAN+rVV10 single point of a reference in our DFT code, 2 runs (1 to 2 atoms): 5 s each on 8 vCPUs (AMD EPYC)."]}